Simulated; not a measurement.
{"formula": "C10H14F3NO3S", "space_group": "P2_1", "property": "relaxed structure and formation energy", "method": {"name": "r²SCAN+rVV10", "program": "dft", "known_error": "On molecular and organic crystals with hydrogen in our tests, none with a Hubbard U, it put 14 formation energies 0.1 eV per atom below their measured enthalpies, and made volumes 5% too small, on average. Its competing phases and elements may have used any of our builds. Put on one zero, their energies agreed within 0.13 meV per atom in nine of ten, but about one magnetic run in fifty ended in another state."}, "notes": ["The hull is built from a list of measured and predicted phases of these elements, in the same method. Most of those were relaxed by a learned potential and then loosely by DFT, which in a few left the potential's cell as it was.", "The formation energy leaves out zero-point energy, which matters with so much hydrogen, and in our tests those of compounds rich in N–H bonds lay 0.06 to 0.19 eV per atom below their measured enthalpies.", "The cohesive energy is relative to free atoms, and not to free molecules.", "An organic compound can lie far above the hull and still keep, since its bonds change only over high barriers.", "The groups are judged by their atoms' distances, and leave out bonds to metals.", "A label such as C1 counts that element's sites, in the structure's order.", "The formation energy is relative to graphite, H₂ molecules, O₂ molecules, N₂ molecules, orthorhombic S₈ and F₂ molecules.", "Our list of phases has no other structure of this formula, so none was compared.", "In a crystal of molecules, the gap in r²SCAN+rVV10 was typically 35 to 45% narrower than by G₀W₀ in our tests."], "structure": {"cell": {"a": 8.193, "b": 9.066, "c": 8.718, "beta": 110.07}, "sites": [["C", "2a", 0.0091, 0, 0.2695], ["C", "2a", 0.0951, 0.6334, 0.7236], ["C", "2a", 0.0995, 0.4765, 0.5232], ["C", "2a", 0.1576, 0.6186, 0.6021], ["C", "2a", 0.203, 0.0292, 0.3002], ["C", "2a", 0.2279, 0.0925, 0.1478], ["C", "2a", 0.3327, 0.5982, 0.1283], ["C", "2a", 0.3798, 0.231, 0.7876], ["C", "2a", 0.3911, 0.9521, 0.7736], ["C", "2a", 0.4778, 0.0974, 0.759], ["H", "2a", 0.0468, 0.4394, 0.8455], ["H", "2a", 0.1101, 0.7267, 0.8043], ["H", "2a", 0.2365, 0.6935, 0.5608], ["H", "2a", 0.2268, 0.2244, 0.4367], ["H", "2a", 0.2408, 0.2214, 0.7203], ["H", "2a", 0.2698, 0.9224, 0.3221], ["H", "2a", 0.255, 0.9507, 0.6945], ["H", "2a", 0.2575, 0.5121, 0.1615], ["H", "2a", 0.271, 0.7044, 0.131], ["H", "2a", 0.33, 0.5779, 0.0039], ["H", "2a", 0.3966, 0.938, 0.8997], ["H", "2a", 0.3983, 0.2391, 0.9176], ["H", "2a", 0.4288, 0.3326, 0.7513], ["H", "2a", 0.4572, 0.8592, 0.7408], ["O", "2a", -0.002, 0.9075, 0.3985], ["O", "2a", 0.1265, 0.4188, 0.4088], ["O", "2a", 0.4263, 0.7493, 0.4557], ["N", "2a", 0.2762, 0.1198, 0.4429], ["S", "2a", 0.4892, 0.1043, 0.5505], ["F", "2a", 0.1594, 0.2285, 0.1093], ["F", "2a", 0.154, 1.0059, 0.0163], ["F", "2a", 0.3981, 0.103, 0.1685]], "relaxed_in": "r²SCAN+rVV10", "before_relaxation": {"source": "a measured one from the Crystallography Open Database", "space_group": "P2_1", "cell": {"a": 8.331, "b": 9.435, "c": 9.034, "beta": 110.72}, "sites": [["C", "2a", 0.0165, 0, 0.2837], ["C", "2a", 0.0883, 0.6261, 0.71], ["C", "2a", 0.095, 0.4724, 0.5207], ["C", "2a", 0.1511, 0.6098, 0.5959], ["C", "2a", 0.2082, 0.028, 0.3157], ["C", "2a", 0.2329, 0.0872, 0.1689], ["C", "2a", 0.3329, 0.5916, 0.1316], ["C", "2a", 0.387, 0.2251, 0.7891], ["C", "2a", 0.3887, 0.9579, 0.7709], ["C", "2a", 0.4785, 0.0955, 0.7595], ["H", "2a", 0.035, 0.4529, 0.819], ["H", "2a", 0.1068, 0.7045, 0.7764], ["H", "2a", 0.2194, 0.6748, 0.5681], ["H", "2a", 0.242, 0.2028, 0.45], ["H", "2a", 0.2667, 0.2184, 0.7281], ["H", "2a", 0.2676, 0.9366, 0.3392], ["H", "2a", 0.2699, 0.9635, 0.7046], ["H", "2a", 0.2762, 0.514, 0.1613], ["H", "2a", 0.2782, 0.6789, 0.1414], ["H", "2a", 0.326, 0.5796, 0.024], ["H", "2a", 0.3975, 0.9426, 0.8786], ["H", "2a", 0.4031, 0.2306, 0.8996], ["H", "2a", 0.4333, 0.3086, 0.7584], ["H", "2a", 0.4419, 0.8805, 0.7368], ["O", "2a", 0.0045, 0.909, 0.4062], ["O", "2a", 0.1238, 0.4153, 0.4155], ["O", "2a", 0.4252, 0.738, 0.4476], ["N", "2a", 0.2803, 0.1167, 0.4535], ["S", "2a", 0.4896, 0.1019, 0.5595], ["F", "2a", 0.159, 0.2107, 0.1248], ["F", "2a", 0.1677, 0.999, 0.0461], ["F", "2a", 0.398, 0.1016, 0.1896]]}}, "values": {"formation_energy_eV_per_atom": -0.465, "energy_above_hull_meV_per_atom": 264, "cohesive_energy_eV_per_atom": 4.49, "band_gap_eV": 2.94, "gap_is_direct": true, "least_direct_gap_eV": 2.94, "density_g_per_cm3": 1.56, "volume_Å3_per_atom": 9.5, "magnetic_order": "none", "covalent_groups_of_non_metals_per_formula_unit": {"C10H14F3NO3S": 1}, "dimensions_of_bonding": 0, "is_polar": true, "nearest_neighbours_Å": {"H–N": 1.03, "C–H": 1.08, "C–O": 1.21, "C–C": 1.33, "C–F": 1.35, "O–S": 1.5}, "neighbours": {"C1": "1 H at 1.10 Å, 1 O at 1.43 Å and 2 C at 1.49 and 1.54 Å", "C2": "1 H at 1.08 Å and 2 C at 1.33 and 1.49 Å (C–C–C 109°)", "C3": "2 O at 1.21 and 1.37 Å and 1 C at 1.46 Å", "C4": "1 H at 1.08 Å and 2 C at 1.33 and 1.46 Å (C–C–C 108°)", "C5": "1 H at 1.10 Å, 1 N at 1.44 Å and 2 C at 1.52 and 1.54 Å", "C6": "3 F at 1.35 Å and 1 C at 1.52 Å", "C7, C8 and C9": "3 H at 1.09 Å and 1 C at 1.52 to 1.53 Å", "C10": "3 C (2 at 1.52 and 1 at 1.53 Å) and 1 S at 1.85 Å", "H1, H2, H3, H5, H6, H7, H8, H9, H10, H11, H12, H13 and H14": "1 C at 1.08 to 1.10 Å", "H4": "1 N at 1.03 Å, facing 1 O at 1.92 Å (N–H···O 176°)", "O1": "2 C at 1.37 and 1.43 Å (109° apart)", "O2": "1 C at 1.21 Å", "O3": "1 S at 1.50 Å", "N": "1 H at 1.03 Å, 1 C at 1.44 Å and 1 S at 1.68 Å (C–N–S 119°)", "S": "1 O at 1.50 Å, 1 N at 1.68 Å and 1 C at 1.85 Å", "F1, F2 and F3": "1 C at 1.35 Å"}, "lowest_mixture_of_other_formulas": [{"formula": "C", "share_of_atoms": 0.297}, {"formula": "NH4HF2", "space_group": "Pmna", "share_of_atoms": 0.25, "formation_energy_eV_per_atom": -1.183, "structure_is_from": "the Materials Project"}, {"formula": "H2O", "space_group": "R-3", "share_of_atoms": 0.188, "formation_energy_eV_per_atom": -1.067, "structure_is_from": "the Materials Project"}, {"formula": "(H3O)F", "space_group": "Pnma", "share_of_atoms": 0.156, "formation_energy_eV_per_atom": -1.363, "structure_is_from": "the Materials Project"}, {"formula": "CH4", "space_group": "I-43m", "share_of_atoms": 0.078, "formation_energy_eV_per_atom": -0.258, "structure_is_from": "the Materials Project"}, {"formula": "S", "share_of_atoms": 0.031}], "energy_above_that_mixture_meV_per_atom": 264}, "measured": ["Measured at an unlisted temperature: a = 8.331 Å, b = 9.435 Å, c = 9.034 Å and β = 110.72° (Chem.Commun., 2013; COD 7109635). The relaxed volume is 8.4% smaller. In the measured cell, the relaxed fractional coordinates put every atom within 0.30 Å of its measured place."], "notes_on_the_results": {"notes": ["DFT reaches this structure both by itself and after a learned potential has taken the relaxation's first steps. No distortion of lower symmetry was looked for, except any that an order of spins or orbitals brings, so the crystal may be unstable against one.", "Its volume ends 8% smaller than in the measured structure from which it began. The calculation leaves out thermal and zero-point expansion.", "The strongest bonds, judged by their lengths, form separate C₁₀H₁₄O₃NSF₃ groups, and the shortest contact between those is H–O at 1.92 Å. Between atoms other than H it is O–N at 2.95 Å.", "No moments survive from a start with parallel spins.", "The band gap is direct, at Γ."]}, "run_times": {"relaxation_and_ground_state": ["The learned potential PET-MAD, first guess at the structure, which DFT may not use (64 atoms): 46 s on 4 vCPUs (AMD EPYC).", "r²SCAN+rVV10 single point, 2 runs (64 atoms, 16 k-points, spin-polarised): 35 to 37 s each on 16 vCPUs (Intel Xeon).", "r²SCAN+rVV10 relaxation, 4 runs (64 atoms): from 11 s (12 k-points, 3 steps) to 83 s (16 k-points, 15 steps) on 16 vCPUs, summing to 2.8 min.", "r²SCAN+rVV10 single point with band energies, 2 runs (64 atoms, 16 k-points): 27 s (bands at 5 k-points) and 1.8 min (bands at 68 k-points) on 16 vCPUs (Intel Xeon).", "Together these used 1.7 vCPU-hours."]}}